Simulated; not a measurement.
{"formula": "IrB", "space_group": "P-6m2", "property": "electric field gradients and quadrupole couplings", "method": {"name": "r²SCAN", "program": "dft", "known_error": "These runs use's own PAW data, which differ from the ground state's."}, "notes": ["The gradients are for atoms at rest. Vzz is the tensor's principal value of largest size. A coupling is the size of eQVzz/h, for the isotope's tabulated quadrupole moment Q (Stone, IAEA, INDC(NDS)-0833, 2021).", "Spin–orbit coupling is left out, which can move the gradients at and beside Ir. In our tests it moved some heavy elements' by next to nothing, and Bi's in Bi₂Se₃ by over half."], "caution": "Some of these results are doubtful; see the notes after them.", "values": {"sites": {"Ir": {"Vzz_1e21_V_per_m2": -21.5, "asymmetry": 0.0, "Vzz_axis": "along c", "isotope": "191Ir", "quadrupole_coupling_size_MHz": 424, "highest_NQR_line_MHz": 212}, "B": {"Vzz_1e21_V_per_m2": 0.29, "asymmetry": 0.0, "isotope": "11B", "quadrupole_coupling_size_MHz": 0.285, "highest_NQR_line_MHz": 0.142}}}, "structure": {"cell": {"a": 3.034, "c": 2.699}, "sites": [["Ir", "1a", 0, 0, 0], ["B", "1d", "1/3", "2/3", 0.5]], "relaxed_in": "r²SCAN", "starting_structure": "a calculated one from the Materials Project"}, "ground_state": {"method": "r²SCAN", "program": "dft", "energy_above_hull_meV_per_atom": 46, "magnetic_order": "none"}, "notes_on_the_results": {"notes": ["By Löwdin's projections in the DFT code, Ir's d orbitals hold 7.77 electrons, and dxy + dx²−y² − (dxz + dyz)/2 − dz² is +0.26, with z along the axis of Vzz. These counts move charge from anions to cations, so they compare only between sites with like neighbours, and to about 0.03 electron. A positive imbalance makes Vzz more positive, but uneven p orbitals, which aren't counted, often outweigh it.", "The gradient at Ir is less sure than the known error says.", "At B, a coarser mesh of k-points may change the gradient by up to a quarter, or by 0.04 × 10²¹ V/m² where it is small.", "The remaining notes are on the crystal's structure and ground state.", "The crystal lies 46 meV per atom above another structure of this formula, one built by analogy with a form of CoB, in space group Cmcm."]}, "run_times": {"this_property": ["r²SCAN single point with electric field gradients (2 atoms, 56,129 k-points): 46 s on 4 vCPUs (Intel Xeon).", "r²SCAN single point with electric field gradients on a coarser k-mesh as a check (2 atoms, 21,870 k-points): 28 s on 4 vCPUs (Intel Xeon).", "r²SCAN single point (2 atoms, 11,616 k-points): 8 s on 4 vCPUs (AMD EPYC).", "Together these used 5.5 vCPU-minutes."]}}